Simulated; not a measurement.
{"formula": "RaAgAmSe3", "space_group": "Cmcm", "property": "orbital make-up of the electronic states", "method": {"name": "r²SCAN+rVV10, with Löwdin's projections of the states", "program": "our DFT code", "known_error": "In our tests on 61 crystals, our DFT code and VASP agreed within 0.05 eV on a centre and 1 point on a share nine times in ten, but another choice of orbitals often changes a share by 10 to 60% of itself, and typically moves a centre by 0.1 eV, or by 0.3 for an early metal's d and 0.7 for a metal's p."}, "notes": ["Our DFT code projects the states on free atoms' orbitals, made orthogonal by Löwdin's method, and our own script averages over energy, so counts and shares are approximate.", "A shell's centre is the mean energy of the middle 80% of its filled states, over all its element's atoms, and its marks are the means around their 10% and 90% points. Its count includes its share of the bonds, so a formally empty shell has one too.", "Energies are from the Fermi level, and states are counted down to −12 eV, or −17 for Am 6d and Se 4p. A shell may have gaps between its marks, so its centre is a mean and needn't be a level. Weight in a distant band can pull a mark far out, and the centre too.", "In reality the 5f states of Am are much changed by spin–orbit coupling and by correlation, which are left out, so their figures are only a rough guide.", "Densities of states are of both spins, and are converged to about 5%, except beside narrow peaks and in dips. Those at the Fermi level are averaged over about 0.1 eV, so beside a steep edge they take in its tail.", "The rest of the states lies in shells that aren't named, such as most elements' outer s, or in no orbital, as between the atoms. Most metals' empty p shells aren't projected on, so their neighbours' counts and shares take in part of that weight.", "The empty d shell of Ra is projected on for the shares, and not for the counts.", "The d shells of Ra and Am are wide enough to take in part of the neighbours' states, so their weight in the filled states and at the Fermi level can be too high.", "These states are calculated without spin–orbit coupling, which would split Se 4p.", "The remaining notes are on the crystal's structure and ground state.", "Nearly all the compounds of Am and Ra from which the hull is built are copies of like elements' compounds, so a missing competing phase is likelier than usual.", "A partly filled 5f shell has several states in r²SCAN, and a calculation can end in one that is up to 0.1 eV per atom above the lowest, with another gap and another ranking of the magnetic orders. In our tests against measurement, r²SCAN bound trivalent americium too weakly, by about 0.8 eV for each Am atom, and tetravalent by 0.4. So it can make americium divalent where it really isn't.", "The ground state's moments on americium are the spins alone, without the orbital moments that spin–orbit coupling brings. In trivalent americium, the usual kind, the orbital moment cancels the spin, so americium may really have no moment.", "r²SCAN puts the filled 5f levels of americium too high and the empty ones too low, which can close a gap, and then makes its magnetic order unreliable.", "r²SCAN+rVV10 can give a metal moments that are too large, or that the real one lacks, and can choose the wrong order."], "structure": {"cell": {"a": 4.36, "b": 14.369, "c": 10.829}, "sites": [["Ag", "4c", 0, 0.4683, 0.25], ["Ra", "4c", 0, 0.7489, 0.25], ["Am", "4a", 0, 0, 0], ["Se", "4c", 0, 0.0751, 0.25], ["Se", "8f", 0, 0.3647, 0.0498]], "relaxed_in": "r²SCAN+rVV10", "starting_structure": "a guess, made by putting other elements into another crystal's structure, with its cell estimated from like compounds, by learned potentials and a fit to DFT's volumes"}, "values": {"filled_shells": {"Ag 4d": {"electrons_per_atom": 9.8, "centre_eV": -4.19, "lower_mark_eV": -4.8, "upper_mark_eV": -2.0}, "Am 6d": {"electrons_per_atom": 2.1, "centre_eV": null, "lower_mark_eV": null, "upper_mark_eV": -1.5}, "Am 5f": {"electrons_per_atom": 6.5, "centre_eV": -0.78, "lower_mark_eV": -1.6, "upper_mark_eV": -0.3}, "Se 4p": {"electrons_per_atom": 4.8, "centre_eV": -2.41, "lower_mark_eV": -4.5, "upper_mark_eV": -1.0}}, "states_at_the_fermi_level_per_eV_per_atom": 0.53, "mean_states_per_eV_per_atom_in_ranges_from_the_fermi_level": {"−1.5 to 0 eV": 1.12, "−0.3 to 0 eV": 0.63, "0 to 0.3 eV": 0.43, "0 to 1.5 eV": 0.11}, "shares_at_the_fermi_level_percent": {"Am 5f": 65, "Se 4p": 26, "Ag 4d": 2, "Ra 6d": 2, "Am 6d": 2, "the rest": 2}, "states_at_the_fermi_level_per_eV_per_atom_of_its_element": {"Ag 4d": 0.073, "Ra 6d": 0.071, "Am 6d": 0.056, "Am 5f": 2.08, "Se 4p": 0.28}}, "ground_state": {"method": "r²SCAN+rVV10", "program": "our DFT code", "energy_above_hull_meV_per_atom": 0, "magnetic_order": "ferromagnetic"}, "notes_on_the_results": {"notes": ["Part of Am 6d lies far down, among the s bands, which pull its lower mark down to −12.8 eV, and can pull its centre too, which comes out at −4.46 eV, so neither is given as a value.", "Within 1.5 eV of the Fermi level the density of states, per eV and atom and averaged over about 0.1 eV, is highest (2.03) at −0.65 eV. It stays above half of that from −1.08 to −0.53 eV. Unaveraged, it is under 0.002, as in a gap or a very light band, from about +0.68 to +1.48 eV."]}, "run_times": {"this_property": ["Our DFT code, r²SCAN+rVV10 single point with density of states, 2 runs (12 atoms, 324 k-points, 1,536-point k-mesh for the density of states, spin-polarised): 4.8 to 5.3 min each on 16 vCPUs (Intel Xeon).", "Of these, the runs added for the analysis of the shells (methods run: r²SCAN+rVV10) used 77 vCPU-minutes.", "Of these, the runs added for the analysis of the Fermi level (methods run: r²SCAN+rVV10) used 85 vCPU-minutes.", "A calculation may also rest on runs that weren't added for it."]}}